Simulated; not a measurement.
{"formula": "Ca2SnGeTe4", "space_group": "P2/m", "property": "band gap", "method": {"name": "HSE06, without phonons or spin–orbit coupling, but for the values that name the coupling", "program": "dft", "known_error": "In our tests on 150 semiconductors to which it gave 1 to 4 eV, HSE06 missed the measured gap by 0.3 eV on average, and was up to about 1 eV too narrow in ionic ones."}, "notes": ["The change that spin–orbit coupling makes to the gap is from HSE06 made self-consistent with it.", "In our tests on 16 gaps under 4 eV, HSE06 with the coupling was 0.2 eV narrower than measured on average, and it can be 1 eV narrower in an ionic crystal.", "Coordinates of k are in the reciprocal axes of the conventional cell."], "structure": {"cell": {"a": 7.668, "b": 4.421, "c": 7.736, "beta": 109.24}, "sites": [["Ca", "1a", 0, 0, 0], ["Ca", "1e", 0.5, 0.5, 0], ["Sn", "1f", 0, 0.5, 0.5], ["Ge", "1g", 0.5, 0, 0.5], ["Te", "2m", 0.2566, 0, 0.7458], ["Te", "2n", 0.2615, 0.5, 0.2607]], "relaxed_in": "r²SCAN+rVV10", "starting_structure": "a calculated one from the Alexandria database"}, "values": {"band_gap_eV": 1.57, "gap_type": "direct", "valence_top_at": "zone-boundary point k = (0, 0, 0.5)", "conduction_bottom_at": "zone-boundary point k = (0, 0, 0.5)", "least_direct_gap_eV": 1.57, "band_gap_with_spin_orbit_eV": 1.43, "least_direct_gap_with_spin_orbit_eV": 1.43}, "ground_state": {"method": "r²SCAN+rVV10", "program": "dft", "energy_above_hull_meV_per_atom": 86, "band_gap_eV": 1.31, "band_gap_with_spin_orbit_eV": 1.17, "magnetic_order": "none"}, "run_times": {"this_property": ["HSE06 single point with band energies (8 atoms, 54 k-points, bands at 7 k-points): 49 s on 16 vCPUs (Intel Xeon).", "HSE06 single point (8 atoms, 16 k-points): 7 s on 16 vCPUs (Intel Xeon).", "HSE06+SOC single point (8 atoms, 16 k-points): 41 s on 16 vCPUs (AMD EPYC).", "Together these used 26 vCPU-minutes."]}}